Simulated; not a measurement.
{"formula": "CrU2Se6", "space_group": "P2_1/c", "property": "electric field gradients and quadrupole couplings", "method": {"name": "r²SCAN", "program": "dft", "known_error": "In our tests on 74 crystals, none a known magnet or with a U, 83 quadrupole couplings lay typically 10% from the measured ones, but small ones can be far off, and in four salts with nearly degenerate d orbitals Fe's Mössbauer splittings were mostly 1.6 to 3 times too large."}, "notes": ["The gradients are for atoms at rest. Vzz is the tensor's principal value of largest size. A coupling is the size of eQVzz/h, for the isotope's tabulated quadrupole moment Q (Stone, IAEA, INDC(NDS)-0833, 2021). A site's number counts its element's sites in the structure's order.", "Spin–orbit coupling is left out, which can move the gradients at and beside U. In our tests it moved some heavy elements' by next to nothing, and Bi's in Bi₂Se₃ by over half.", "The gradients are those of the magnetic state, whose order, uneven filling of the orbitals or slight distortion can give a site a gradient or an asymmetry that the structure's symmetry forbids. Where it makes a site's atoms differ, the largest is given. An NQR line leaves out the hyperfine field of that order, which would split it.", "The remaining notes are on the crystal's structure and ground state.", "A partly filled 5f shell has several states in r²SCAN, and a calculation can end in one that is up to 0.1 eV per atom above the lowest, with another gap and another ranking of the magnetic orders.", "The ground state's moments on uranium are the spins alone, without the orbital moments that spin–orbit coupling brings. The real moments on uranium, and their order, may be quite different, or they may vanish.", "r²SCAN puts the filled 5f levels of uranium too high and the empty ones too low, which can close a gap, and then makes its magnetic order unreliable.", "Without a U, r²SCAN can turn an insulating sulfide or selenide with moments into a metal, as r²SCAN did GaV₄S₈ in our tests, though most such metals had no gap in HSE06 either.", "r²SCAN can give a metal moments that are too large, or that the real one lacks, and can choose the wrong order."], "caution": "Some of these results are doubtful; see the notes after them.", "values": {"sites": {"Cr": {"Vzz_1e21_V_per_m2": 2.06, "asymmetry": 0.28, "Vzz_axis": "towards a neighbouring Se", "isotope": "53Cr", "quadrupole_coupling_size_MHz": 7.48, "highest_NQR_line_MHz": 3.79}, "U": {"Vzz_1e21_V_per_m2": null}, "Se1": {"Vzz_1e21_V_per_m2": -8.11, "asymmetry": 0.91}, "Se2": {"Vzz_1e21_V_per_m2": -6.43, "asymmetry": 0.87}, "Se3": {"Vzz_1e21_V_per_m2": 8.03, "asymmetry": 0.35}}}, "structure": {"cell": {"a": 6.383, "b": 7.283, "c": 11.166, "beta": 125.24}, "sites": [["Cr", "2a", 0, 0, 0], ["U", "4e", 0.2021, 0.1235, 0.7534], ["Se", "4e", 0.0954, 0.1877, 0.4402], ["Se", "4e", 0.2736, 0.6733, 0.442], ["Se", "4e", 0.3958, 0.0342, 0.2545]], "relaxed_in": "r²SCAN", "starting_structure": "a calculated one from the Alexandria database"}, "ground_state": {"method": "r²SCAN", "program": "dft", "energy_above_hull_meV_per_atom": 44, "magnetic_order": "ferromagnetic"}, "notes_on_the_results": {"notes": ["In 10²¹ V/m², Vzz comes out as −11.0 (asymmetry 0.51) at U. That isn't given as a value, since the f shell may be partly filled, and this calculation can't be relied on for which of its orbitals are filled.", "By Löwdin's projections, Cr's d orbitals hold 4.81 electrons, and dxy + dx²−y² − (dxz + dyz)/2 − dz² is +0.05, with z along the axis of Vzz. These counts move charge from anions to cations, so they compare only between sites with like neighbours, and to about 0.03 electron. A positive imbalance makes Vzz more positive, but uneven p orbitals, which aren't counted, often outweigh it.", "At Se1, Se2 and Se3, a coarser mesh of k-points may change the gradient by up to a quarter, or by 0.04 × 10²¹ V/m² where it is small.", "Where the asymmetry is near 1, Vzz's sign and axis say little."]}, "run_times": {"this_property": ["r²SCAN single point with electric field gradients, 2 runs (18 atoms, spin-polarised): 3.4 min (420 k-points) and 12 min (200 k-points) on 16 vCPUs.", "r²SCAN single point (18 atoms, 240 k-points, spin-polarised): 7.8 min on 16 vCPUs (Intel Xeon).", "Together these used 6.2 vCPU-hours."]}}